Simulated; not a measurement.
{"formula": "Sc6SeS3", "space_group": "P2_1/m", "property": "band gap", "method": {"name": "HSE06, without phonons or spin–orbit coupling", "program": "dft", "known_error": "In our tests HSE06 left no gap in two magnets that are measured to have one of about 1 eV or more."}, "notes": ["The calculation keeps the crystal's symmetry, so it could miss a gap that needs orbitals or charges to order, or atoms to pair."], "caution": "The crystal's structure or ground state is in some doubt; see the notes after the results.", "structure": {"cell": {"a": 10.696, "b": 3.619, "c": 11.145, "beta": 114.48}, "sites": [["Sc", "2e", 0.0323, 0.25, 0.3982], ["Sc", "2e", 0.2513, 0.25, 0.7647], ["Sc", "2e", 0.407, 0.25, 0.5674], ["Sc", "2e", 0.4356, 0.25, 0.1212], ["Sc", "2e", 0.7714, 0.25, 0.7301], ["Sc", "2e", 0.8911, 0.25, 0.0522], ["Se", "2e", 0.7897, 0.25, 0.4348], ["S", "2e", 0.0228, 0.25, 0.7753], ["S", "2e", 0.4128, 0.25, 0.3411], ["S", "2e", 0.652, 0.25, 0.0605]], "relaxed_in": "r²SCAN", "starting_structure": "a calculated one from the Alexandria database"}, "values": {"band_gap_eV": 0.0, "sizes_of_the_largest_moments_within_atomic_spheres_μB": {"Sc": 0.14}}, "ground_state": {"method": "r²SCAN", "program": "dft", "energy_above_hull_meV_per_atom": 65, "band_gap_eV": 0.0, "magnetic_order": "ferromagnetic", "kind_of_order_is_decided_in_this_method": false}, "notes_on_the_results": {"notes": ["Neither spin has a gap at the Fermi level in HSE06.", "The remaining notes are on the crystal's structure and ground state.", "The magnetic order is undecided, since a rougher run with opposed spins, which are slight within the atomic spheres, ended near or below parallel spins and wasn't followed up. DFT often gives a metal weak moments that the real one lacks, so this one's may not be real."]}, "run_times": {"this_property": ["HSE06 single point with band energies (20 atoms, 48 k-points, bands at 14 k-points, spin-polarised): 20 min on 32 vCPUs (AMD EPYC)."]}}